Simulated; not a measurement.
{"formula": "Rb2Te2", "space_group": "Pbam", "property": "electronic permittivity and Born charges", "method": {"name": "HSE06 perturbation theory, with the ions held, on the structure from r²SCAN+rVV10", "program": "dft", "known_error": "In our tests of HSE06 on 19 crystals without moments, the electronic permittivity was typically 2% from the measured one, and at worst 35% too low."}, "notes": ["The indices and the reflectance, at normal incidence, hold well below the gap and above the vibrations, and the polarisability is by Clausius and Mossotti's relation. A single permittivity is a mean over directions, and the single index and the reflectance follow from the mean electronic permittivity. The principal indices are listed lowest first, and the birefringence is their spread.", "Tensors have x along a and y in the plane of a and b, and a Born tensor is that of the atom at its site's listed position, with a row for each direction of the field.", "The structure's stability wasn't tested in HSE06.", "The values leave out spin–orbit coupling.", "The remaining notes are on the crystal's structure and ground state.", "Without spin–orbit coupling, a narrow gap in r²SCAN+rVV10 of a compound of Sb, Te, Hg or Tl can be too wide as well as too narrow."], "caution": "Some of these results are doubtful; see the notes after them.", "values": {"electronic_permittivity": 5.18, "refractive_index": 2.28, "principal_refractive_indices": [1.982, 2.249, 2.559], "birefringence": 0.577, "reflectance_below_the_gap": 0.152, "electronic_polarisability_Å3_per_formula_unit": 21.5, "electronic_permittivity_tensor": [[5.06, 0, 0], [0, 6.55, 0], [0, 0, 3.93]], "born_charges_e": [{"site": "Rb", "mean": 1.22, "tensor": [[1.17, -0.28, 0], [-0.05, 1.17, 0], [0, 0, 1.31]]}, {"site": "Te", "mean": -1.22, "tensor": [[-1.17, -0.57, 0], [-0.69, -1.17, 0], [0, 0, -1.31]]}]}, "structure": {"cell": {"a": 5.774, "b": 11.036, "c": 4.845}, "sites": [["Rb", "4g", 0.1679, 0.1344, 0], ["Te", "4h", 0.1432, 0.3959, 0.5]], "relaxed_in": "r²SCAN+rVV10", "starting_structure": "a calculated one from the Materials Project"}, "ground_state": {"method": "r²SCAN+rVV10", "program": "dft", "energy_above_hull_meV_per_atom": 0, "magnetic_order": "none"}, "notes_on_the_results": {"notes": ["Where the gap without exact exchange is narrow or closed, as it is here, HSE06's electronic permittivity can be far off.", "The remaining notes are on the crystal's structure and ground state.", "Only estimates put some other structures of this formula higher, so one may still be lower. They rest on stored DFT results in the DFT code's r²SCAN, shifted by a fit to the scale of the DFT code's r²SCAN+rVV10. Only the shift depends on structures that a learned potential relaxed."]}, "run_times": {"this_property": ["HSE06 single point (8 atoms, 24 k-points): 14 s on 16 vCPUs (AMD EPYC).", "HSE06 DFPT permittivity and Born charges with their ground state (8 atoms, 24 k-points, further k-points of its own for the field's response): 2.6 min on 32 vCPUs (AMD EPYC).", "Together these used 86 vCPU-minutes."]}}